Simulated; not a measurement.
{"formula": "Nb4Mn3Ru", "space_group": "Pmmm", "property": "electric field gradients and quadrupole couplings", "method": {"name": "r²SCAN", "program": "dft", "known_error": "In our tests on 74 crystals, 83 quadrupole couplings of various elements lay typically 10% from the measured ones, and within 25% four times in five, though small ones can be far off."}, "caution": "Some of these results are doubtful; see the notes after them.", "values": {"sites": null}, "structure": {"cell": {"a": 3.079, "b": 4.374, "c": 8.685}, "sites": [["Nb", "1a", 0, 0, 0], ["Nb", "1c", 0, 0, 0.5], ["Nb", "2r", 0, 0.5, 0.2402], ["Mn", "1f", 0.5, 0.5, 0], ["Mn", "2s", 0.5, 0, 0.2502], ["Ru", "1h", 0.5, 0.5, 0.5]], "relaxed_in": "r²SCAN", "starting_structure": "a calculated one from the Alexandria database"}, "ground_state": {"method": "r²SCAN", "program": "dft", "energy_above_hull_meV_per_atom": 84, "magnetic_order": "none"}, "notes_on_the_results": {"notes": ["The gradients are for atoms at rest. Vzz is the tensor's principal value of largest size, in 10²¹ V/m², and η its asymmetry. C_Q is the size of eQVzz/h, for ⁹³Nb, which has spin 9/2 and Q = −320 mb (Stone, IAEA, INDC(NDS)-0833, 2021). A site's number counts its element's sites in the structure's order. None is given as a value, since a gradient at Nb didn't settle.", "At Nb1, Vzz = +1.32 along a and η = 0.55, so ⁹³Nb has C_Q = 10.2 MHz and its highest NQR line at 1.65 MHz. A coarser mesh of k-points changes it by 6%.", "At Nb2, Vzz = −0.99 along a and η = 0.61, so ⁹³Nb has C_Q = 7.70 MHz and its highest NQR line at 1.24 MHz. A coarser mesh of k-points changes it by 10%.", "The gradient at Nb3 didn't settle, since its Vzz of about −0.14 changes by 0.08 on a coarser mesh of k-points.", "By Löwdin's projections, Nb1's d orbitals hold 4.34 electrons, and dxy + dx²−y² − (dxz + dyz)/2 − dz² is +0.02, with z along the axis of Vzz; Nb2's d orbitals hold 4.24 electrons, and dxy + dx²−y² − (dxz + dyz)/2 − dz² is −0.03, with z along the axis of Vzz. These counts move charge from anions to cations, so they compare only between sites with like neighbours, and to about 0.03 electron. A positive imbalance makes Vzz more positive, but uneven p orbitals, which aren't counted, often outweigh it.", "Vzz at other sites: Mn1 −0.69, Mn2 −0.89, Ru +2.32.", "At another element's site that isn't called unsure, a coarser mesh of k-points may change the gradient by up to a quarter, or by 0.04 × 10²¹ V/m² where it is small."]}, "run_times": {"this_property": ["r²SCAN single point with electric field gradients, 2 runs (8 atoms): 15 s (1,584 k-points) and 25 s (3,328 k-points) on 16 vCPUs (AMD EPYC).", "r²SCAN single point (8 atoms, 704 k-points): 24 s on 4 vCPUs (AMD EPYC).", "Together these used 12 vCPU-minutes."]}}